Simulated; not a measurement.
{"subject": "A step of wet etching: the Zn–Te bond of Zn(OH)(H₂O)₂–TeH, attacked in water by HF, with 3 further water molecules", "context": "The cluster is a free molecule that stands for one site of ZnTe, with no lattice to hold it. A metal starts with at most four neighbours here, fewer than it has in many solids, and so may react far more easily than its film. Its levels include its uptake of water, which is taken to be fast, so they aren't like for like with a nonmetal's. It can take up only the case's own few waters, which it shares with any second metal, so it may still have too few. The etchant is met in dilute HF. Clusters and etchants are crossed systematically, so this needn't be a workable etch, and one step's rate isn't a film's etch rate.", "cluster_smiles": "[OH][Zn:1](<-[OH2])(<-[OH2])[TeH:2]", "etchant_smiles": "[FH:3]", "numbered_atoms": "1 is the centre, 2 leaves it, and 3 or an atom like it attacks. Protons on N, O, S and halogens are free to move, so the names are of the starting forms.", "total_charge": 0, "method": {"search": "A learned potential (OrbMol-v2), with a correction for the solvent that we fitted to DFT, searched at random for the complexes, intermediates and saddles, with protons passing directly or by way of the other molecules. It kept only paths on which the named etchant breaks the named bond, though a water may bind the centre too, and which leave the cluster's other bonds whole. So an attack by another of the molecules, on another bond or on a capping group may be faster. Most of that search ran on a quicker network that we taught to copy the potential, which then refined the lowest. A second search tried more of the waters on each metal, and other ways of sharing them and their protons, at the minima and saddles of the likelier paths, and a third did so again at those that then seemed to decide the barrier. DFT converged those that seemed clearly lower, and ωB97M-V chose among them. B3LYP-D4 binds each of a metal's ligands about 10 kJ/mol more weakly than ωB97M-V. That, and its liking for H₃O⁺, were then allowed for in choosing those forms, the paths and the side wells. All structures are closed shells, so no path by way of radicals, or of the solid's own electrons and holes, was searched.", "structures_and_vibrations": "B3LYP-D4 in PySCF, in a C-PCM continuum of water with SMD's radii (but at least 2 Å for metals), then converged the lowest candidates, followed each saddle downhill to both its ends by relaxations in short steps, and gave the vibrations, by differences of its forces. Its basis is def2-SVP on H to F, and def2-TZVP on heavier atoms without the main groups' f functions, with diffuse functions on N, chalcogens and halogens. Every structure, vibration and energy here is from DFT or beyond. ", "energies": "Final energies are single points by PySCF, in the def2-TZVPD basis with density fitting, in SMD's continuum of water at 25 °C, with SMD18's radii for Br and I and at least 2 Å for each metal. Elements past Kr have def2's scalar-relativistic core potentials, and there is no other relativity, no spin–orbit coupling and no counterpoise correction. The second continuum is C-PCM, with 1.2 times the van der Waals radii (1.32 Å for H, and at least 2.4 Å for metals) and no surface tensions. The values in a vacuum are on the same structures. There most ions with two or more negative charges don't bind their last electrons, which only the basis holds in. CCSD(T) is a composite estimate of its basis limit in a vacuum, with ωB97M-V's solvation energy added: Hartree–Fock in quadruple zeta, MP2's correlation extrapolated from triple and quadruple zeta (both by PySCF), and Psi4's DLPNO-CCSD(T) less its local MP2 in triple zeta, with its normal cut-offs, but for a tight one on pairs and looser ones on triples. The bases are jun-cc-pV(n+d)Z for H, B to F and Al to Cl, cc-pwCVnZ for the d block, and aug-cc-pwCVnZ less its highest diffuse shell for the heavier p block, with core potentials from Cu on. The d block's outer cores and the heavier p block's d shells are correlated, and other cores are frozen. On 14 small reactions of ours, the local approximation was 0.014 eV (0.6% of their mean size) from canonical CCSD(T) on average, and at most 0.04 eV (3%), and bound every complex a little too weakly.", "charges_and_bond_orders": "Charges, Wiberg's bond orders (both in intrinsic atomic orbitals) and frontier levels are ωB97M-V's in SMD. Atoms are numbered by their lines in that point's own structure, and angles are in degrees.", "free_energies": "A free energy adds to each method's energy the zero-point and thermal terms of a rigid rotor and harmonic oscillator, with Grimme's free-rotor entropy for soft modes, at 1 mol/L. Each state is the lowest arrangement that was found for it, with no symmetry number or entropy of conformers, so values are for one bond. Changes of conformer and of hydrogen bonds, the moves of protons away from an intermediate's centre or within the reactants' and products' complexes, and a metal's uptake of water are all taken to be fast.", "barriers_and_rates": "The barrier is the largest rise in free energy along the path, from the separate reactants, their complex, or any intermediate that is reached before that rise's top. B3LYP-D4, with estimated thermal terms, judges which minima off the path are so reached. But where such a minimum seemed deep enough to raise the barrier, and its way in lay within about 30 kJ/mol of that top, ωB97M-V at 25 °C settles it for all methods. Every method's barrier is along the path that is lowest by ωB97M-V, which needn't be its own lowest. Rates are Eyring's, with no tunnelling or recrossing. The continuum is that of pure water at 25 °C at every temperature, which is a rough stand-in for a hot or concentrated bath, and its own entropy is counted in the energy. Bringing molecules together costs a gas's entropy here, so a barrier from the separate reactants probably grows too fast with temperature, by roughly 15 kJ/mol in 100 K, and these rates give no reliable activation energy."}, "known_errors": "These calculations missed their check against measurements, in every method. On 31 measured rates of molecules in water, ωB97M-V's barriers are 13 kJ/mol (17%) off on average, which is over a hundredfold in rate. It orders 49 of 53 clearly different pairs of molecules' rates rightly, but its differences are about as far off as the measured ones are large. Against 19 etch rates of Si, Ge and their compounds, each taken as one site's barrier, it's 27 kJ/mol (30%) off, and orders only 16 of 21 clear pairs rightly, so it doesn't predict selectivities. Its 22 activation energies are 30 kJ/mol (51%) too low on average. No molecule tested an oxidation, fluoride's attack on Si, or any bond of Si or Ge but Si–O, and nothing tested HfO₂, ZrO₂, a low-k film or any III–V compound but AlN. For metals, ωB97M-V's barriers are 15 kJ/mol (29%) too low on average for eight exchanges on dissolved Al and Ga. Against nine etch rates of metals' oxides they are 44 (54%) too low, and order only 8 of 14 clear pairs rightly. In our own tests, three new searches in place of the one, with an earlier and less thorough way of following them up, moved 102 barriers by 4 kJ/mol (6%) on average, 13 of them by over 10, and by at most 26. Converging and vibrating the structures again in a triple-zeta basis on every atom moved 21 smaller cases' barriers by 1.2 kJ/mol (1.4%) on average, and by at most 4. The forces leave out the grid's response. Adding it, on a finer grid, moved 34 structures' free energies by 0.3 kJ/mol on average (0.4% of a typical barrier), and by at most 3.", "separate_reactants": {"about": "The zero of every level is the cluster alone at 1 mol/L, and the etchant together with its waters at 1 mol/L, each in the continuum. Its metal has taken up no more water there, so the other levels include any that it then binds.", "cluster": {"centre": "Zn2", "centre's_charge": 1.42, "centre's_neighbours": [{"atoms": "Zn2–Te5", "group": "TeH, which leaves", "length_ang": 2.582, "bond_order": 0.44, "charge": -0.66}, {"atoms": "Zn2–O1", "group": "OH", "length_ang": 1.909, "bond_order": 0.22, "charge": -1.22, "hydrogen_bonds_accepted": 0, "angle_from_the_leaving_atom": 132}, {"atoms": "Zn2–O3", "group": "OH₂", "length_ang": 2.134, "bond_order": 0.09, "charge": -0.81, "hydrogen_bonds_accepted": 0, "angle_from_the_leaving_atom": 115}, {"atoms": "Zn2–O4", "group": "OH₂", "length_ang": 2.136, "bond_order": 0.09, "charge": -0.81, "hydrogen_bonds_accepted": 0, "angle_from_the_leaving_atom": 108}], "highest_filled_eV": -8.039, "lowest_empty_eV": 0.614, "imaginary_modes_counted_as_real_per_cm": ["36i", "18i"]}, "etchant_with_its_waters": {"molecules": "HF + 3 H₂O", "highest_filled_eV": -11.694}}, "mechanism": "binding first: the metal takes a new group, beside its waters or in place of one, and the bond breaks afterwards", "lowest_path_found": [{"point": "the reactants' complex", "molecules": "TeZnH₇O₃⁺ + F⁻ + 3 H₂O", "free_energy_at_25_C_kJ_per_mol": {"ωB97M-V": -32.3, "PBE0-D3(BJ)": -41.1, "r²SCAN-D4": -39.9, "LC-ωPBE-D3(BJ)": -34.9, "ωB97M-V in C-PCM": -38.7}, "energy_without_thermal_terms_by_ωB97M-V_kJ_per_mol": -104.9, "centre": "Zn2", "centre's_charge": 1.43, "centre's_neighbours": [{"atoms": "Zn2–Te5", "group": "TeH, which leaves", "length_ang": 2.58, "bond_order": 0.45, "charge": -0.62}, {"atoms": "Zn2–O1", "group": "OH₂", "length_ang": 2.038, "bond_order": 0.12, "charge": -0.87, "hydrogen_bonds_accepted": 0, "angle_from_the_leaving_atom": 115}, {"atoms": "Zn2–O3", "group": "OH₂", "length_ang": 2.046, "bond_order": 0.12, "charge": -0.85, "hydrogen_bonds_accepted": 0, "angle_from_the_leaving_atom": 119}, {"atoms": "Zn2–O4", "group": "OH₂", "length_ang": 2.038, "bond_order": 0.13, "charge": -0.86, "hydrogen_bonds_accepted": 0, "angle_from_the_leaving_atom": 118}]}, {"point": "saddle 1", "what": "Between the two ends of its descents, Zn2–F6 forms.", "unstable_mode_per_cm": "102i", "that_mode_mostly_changes": ["Zn2–F6"], "free_energy_at_25_C_kJ_per_mol": {"ωB97M-V": -11.1, "PBE0-D3(BJ)": -2.8, "r²SCAN-D4": -14.4, "LC-ωPBE-D3(BJ)": -2.0, "ωB97M-V in C-PCM": -19.3}, "energy_without_thermal_terms_by_ωB97M-V_kJ_per_mol": -82.3, "centre": "Zn2", "centre's_charge": 1.46, "centre's_neighbours": [{"atoms": "Zn2–Te5", "group": "TeH, which leaves", "length_ang": 2.66, "bond_order": 0.35, "charge": -0.72}, {"atoms": "Zn2–O4", "group": "OH₂", "length_ang": 2.147, "bond_order": 0.11, "charge": -0.83, "hydrogen_bonds_accepted": 0, "angle_from_the_leaving_atom": 102}, {"atoms": "Zn2–F6", "group": "F", "length_ang": 2.372, "bond_order": 0.05, "charge": -0.72, "hydrogen_bonds_accepted": 2, "angle_from_the_leaving_atom": 168}, {"atoms": "Zn2–O7", "group": "OH₂", "length_ang": 2.207, "bond_order": 0.09, "charge": -0.81, "hydrogen_bonds_accepted": 0, "angle_from_the_leaving_atom": 101}, {"atoms": "Zn2–O8", "group": "OH₂", "length_ang": 2.145, "bond_order": 0.11, "charge": -0.83, "hydrogen_bonds_accepted": 0, "angle_from_the_leaving_atom": 102}, {"atoms": "Zn2–O9", "group": "OH₂", "length_ang": 2.209, "bond_order": 0.09, "charge": -0.81, "hydrogen_bonds_accepted": 0, "angle_from_the_leaving_atom": 102}]}, {"point": "intermediate 1", "what": "an intermediate with the bond whole, and a new group other than water on the metal", "molecules": "TeZnH₅O₂F + 4 H₂O", "free_energy_at_25_C_kJ_per_mol": {"ωB97M-V": -37.0, "PBE0-D3(BJ)": -40.7, "r²SCAN-D4": -43.4, "LC-ωPBE-D3(BJ)": -33.8, "ωB97M-V in C-PCM": -45.1}, "energy_without_thermal_terms_by_ωB97M-V_kJ_per_mol": -111.2, "centre": "Zn2", "centre's_charge": 1.43, "centre's_neighbours": [{"atoms": "Zn2–Te5", "group": "TeH, which leaves", "length_ang": 2.571, "bond_order": 0.46, "charge": -0.66}, {"atoms": "Zn2–O1", "group": "OH₂", "length_ang": 2.058, "bond_order": 0.12, "charge": -0.85, "hydrogen_bonds_accepted": 0, "angle_from_the_leaving_atom": 119}, {"atoms": "Zn2–O3", "group": "OH₂", "length_ang": 2.066, "bond_order": 0.11, "charge": -0.84, "hydrogen_bonds_accepted": 0, "angle_from_the_leaving_atom": 118}, {"atoms": "Zn2–F6", "group": "F", "length_ang": 1.958, "bond_order": 0.12, "charge": -0.77, "hydrogen_bonds_accepted": 2, "angle_from_the_leaving_atom": 118}]}, {"point": "saddle 2", "what": "Between the two ends of its descents, Zn2–Te5 breaks.", "unstable_mode_per_cm": "56i", "that_mode_mostly_changes": ["Zn2–Te5"], "free_energy_at_25_C_kJ_per_mol": {"ωB97M-V": 6.9, "PBE0-D3(BJ)": 14.2, "r²SCAN-D4": 7.2, "LC-ωPBE-D3(BJ)": 17.1, "ωB97M-V in C-PCM": 4.6}, "energy_without_thermal_terms_by_ωB97M-V_kJ_per_mol": -65.9, "centre": "Zn2", "centre's_charge": 1.56, "centre's_neighbours": [{"atoms": "Zn2–Te5", "group": "TeH, which leaves", "length_ang": 3.52, "bond_order": 0.05, "charge": -0.79}, {"atoms": "Zn2–O1", "group": "OH₂", "length_ang": 2.124, "bond_order": 0.12, "charge": -0.82, "hydrogen_bonds_accepted": 0, "angle_from_the_leaving_atom": 81}, {"atoms": "Zn2–O3", "group": "OH₂", "length_ang": 2.126, "bond_order": 0.12, "charge": -0.8, "hydrogen_bonds_accepted": 0, "angle_from_the_leaving_atom": 74}, {"atoms": "Zn2–O4", "group": "OH₂", "length_ang": 2.125, "bond_order": 0.12, "charge": -0.82, "hydrogen_bonds_accepted": 0, "angle_from_the_leaving_atom": 82}, {"atoms": "Zn2–F6", "group": "F", "length_ang": 1.93, "bond_order": 0.15, "charge": -0.81, "hydrogen_bonds_accepted": 1, "angle_from_the_leaving_atom": 177}, {"atoms": "Zn2–O9", "group": "OH₂", "length_ang": 2.126, "bond_order": 0.12, "charge": -0.81, "hydrogen_bonds_accepted": 0, "angle_from_the_leaving_atom": 74}], "other_imaginary_modes_counted_as_real_per_cm": ["102i"]}, {"point": "the products' complex", "molecules": "ZnH₁₀O₅F⁺ + TeH⁻ + H₂O", "free_energy_at_25_C_kJ_per_mol": {"ωB97M-V": -6.9, "PBE0-D3(BJ)": 4.8, "r²SCAN-D4": -7.6, "LC-ωPBE-D3(BJ)": 4.5, "ωB97M-V in C-PCM": -9.0}, "energy_without_thermal_terms_by_ωB97M-V_kJ_per_mol": -72.2, "centre": "Zn2", "centre's_charge": 1.57, "centre's_neighbours": [{"atoms": "Zn2–Te5", "group": "TeH, which leaves", "length_ang": 4.52, "bond_order": 0, "charge": -0.77}, {"atoms": "Zn2–O1", "group": "OH₂", "length_ang": 2.163, "bond_order": 0.1, "charge": -0.8, "hydrogen_bonds_accepted": 0}, {"atoms": "Zn2–O3", "group": "OH₂", "length_ang": 2.152, "bond_order": 0.11, "charge": -0.82, "hydrogen_bonds_accepted": 0}, {"atoms": "Zn2–O4", "group": "OH₂", "length_ang": 2.156, "bond_order": 0.11, "charge": -0.81, "hydrogen_bonds_accepted": 0}, {"atoms": "Zn2–F6", "group": "F", "length_ang": 1.977, "bond_order": 0.14, "charge": -0.81, "hydrogen_bonds_accepted": 1}, {"atoms": "Zn2–O7", "group": "OH₂", "length_ang": 2.159, "bond_order": 0.1, "charge": -0.8, "hydrogen_bonds_accepted": 0}, {"atoms": "Zn2–O8", "group": "OH₂", "length_ang": 2.148, "bond_order": 0.11, "charge": -0.81, "hydrogen_bonds_accepted": 0}]}], "barrier": {"at_25_C_kJ_per_mol": {"ωB97M-V": 43.9, "PBE0-D3(BJ)": 55.3, "r²SCAN-D4": 50.6, "LC-ωPBE-D3(BJ)": 52.0, "ωB97M-V in C-PCM": 49.7}, "range_over_the_methods_kJ_per_mol": 11.4, "that_range_as_percent_of_ωB97M-V's_barrier": 26, "by_ωB97M-V_it_runs": "from intermediate 1 to saddle 2", "its_parts_by_ωB97M-V_kJ_per_mol": {"energy_in_a_vacuum": 71.2, "the_continuum": -25.9, "zero_point_energy": -1.8, "thermal_enthalpy": -0.3, "minus_T_times_entropy": 0.8}, "the_same_rise_by_the_structures'_B3LYP-D4_kJ_per_mol": 59.4}, "rates": [{"celsius": 25, "barrier_by_ωB97M-V_kJ_per_mol": 43.9, "log10_of_the_rate_per_second_with_1_mol_per_L_of_etchant": {"ωB97M-V": 5.1, "PBE0-D3(BJ)": 3.1, "r²SCAN-D4": 3.9, "LC-ωPBE-D3(BJ)": 3.7, "ωB97M-V in C-PCM": 4.1}}, {"celsius": 80, "barrier_by_ωB97M-V_kJ_per_mol": 43.7, "log10_of_the_rate_per_second_with_1_mol_per_L_of_etchant": {"ωB97M-V": 6.4, "PBE0-D3(BJ)": 4.7, "r²SCAN-D4": 5.4, "LC-ωPBE-D3(BJ)": 5.2, "ωB97M-V in C-PCM": 5.5}}], "net_reaction": {"about": "That bond's reaction with the neutral reagent, between separate molecules in the continuum with no explicit water, each at 1 mol/L but for water, which is pure. Against eight measured equilibria, ωB97M-V's net reactions are 28 kJ/mol (109%) too favourable for the four in which HF replaces a borate's OH, and 6 (47%) off on average for the rest. Against the NBS tables (Wagman et al., J. Phys. Chem. Ref. Data 11, Suppl. 2, 1982), ωB97M-V in SMD hydrates a lone HF 14 kJ/mol (43%) too weakly, and a water 4 kJ/mol (16%) too strongly, which by itself makes the side with HF too high.", "smiles": "F + [OH][Zn](<-[OH2])(<-[OH2])[TeH] >> [OH][Zn](<-[OH2])(<-[OH2])[F] + [TeH2]", "free_energy_at_25_C_kJ_per_mol": {"ωB97M-V": 16.9, "PBE0-D3(BJ)": 26.5, "r²SCAN-D4": 16.5, "LC-ωPBE-D3(BJ)": 17.6, "CCSD(T)": 19.6, "ωB97M-V in C-PCM": 23.8}, "energy_without_thermal_terms_by_ωB97M-V_kJ_per_mol": 31.7}, "starts_in_the_search": 10361, "doubts": ["Some of these results are doubtful; see the notes after them."], "series": ["Zn(OH)(H₂O)₂ bound to a chalcogen, in which what changes is the group that leaves", "Zn(OH)(H₂O)₂–TeH with each etchant"], "structures_ang": {"the separate cluster": ["O 1.523 -1.082 1.317", "Zn -0.017 -0.380 0.433", "O 0.580 -0.752 -1.582", "O 0.370 1.694 0.100", "Te -2.547 -0.658 0.869", "H 1.304 -1.358 2.218", "H -0.081 -0.477 -2.239", "H 0.741 -1.693 -1.764", "H 1.275 1.964 0.331", "H -0.212 2.276 0.617", "H -2.938 0.465 -0.301"], "the reactants' complex": ["O 0.624 -1.208 -0.178", "Zn 1.010 0.792 -0.264", "O 1.117 1.110 1.755", "O -0.793 1.662 -0.648", "Te 3.001 1.459 -1.761", "F -2.637 0.648 0.697", "O 1.874 -1.996 -2.462", "O -1.227 0.722 2.864", "O -1.978 -1.749 -0.027", "H 1.008 -1.636 -0.985", "H 1.418 2.000 1.995", "H 0.234 0.969 2.225", "H -1.040 1.650 -1.585", "H -1.578 1.262 -0.129", "H 2.008 2.265 -2.831", "H -2.312 -0.860 0.283", "H 2.584 -2.648 -2.349", "H 2.336 -1.133 -2.509", "H -1.830 0.665 2.067", "H -1.280 -0.146 3.292", "H -2.194 -2.371 0.685", "H -0.344 -1.457 -0.135"], "saddle 1": ["O 1.437 2.085 -1.402", "Zn 0.184 -0.617 0.926", "O -1.997 0.050 -2.089", "O 1.948 -0.297 -0.257", "Te 0.980 -2.499 2.629", "F -0.709 1.271 -0.199", "O 0.616 1.213 2.082", "O -0.586 -1.777 -0.706", "O -1.877 -0.230 1.621", "H 1.328 2.057 -2.364", "H -1.539 0.653 -1.443", "H -1.160 -1.233 -1.310", "H 1.924 0.577 -0.731", "H 2.737 -0.276 0.307", "H 1.659 -3.436 1.428", "H -2.022 0.503 0.990", "H 1.565 1.414 2.114", "H 0.241 1.819 1.414", "H -1.626 0.268 -2.957", "H -1.147 -2.499 -0.381", "H -2.493 -0.931 1.353", "H 0.537 1.887 -1.024"], "intermediate 1": ["O 1.701 -0.171 -1.411", "Zn -0.012 -1.308 -1.327", "O 0.480 -2.068 0.531", "O 1.569 1.672 0.465", "Te -0.479 -2.969 -3.233", "F -1.402 0.006 -0.910", "O -0.756 2.579 -0.725", "O -2.196 0.269 1.611", "O 0.382 -0.068 2.292", "H 1.712 0.557 -0.711", "H -0.103 -2.783 0.831", "H 0.479 -1.381 1.258", "H 0.775 2.132 0.101", "H 1.217 1.129 1.207", "H 0.988 -3.730 -3.012", "H -1.976 0.171 0.651", "H -1.029 1.643 -0.889", "H -0.599 2.956 -1.603", "H -2.561 1.163 1.697", "H -0.590 0.126 2.204", "H 0.558 -0.192 3.237", "H 1.842 0.266 -2.266"], "saddle 2": ["O -0.906 0.183 -1.280", "Zn -0.331 0.537 0.734", "O -1.829 2.044 0.797", "O 1.584 -0.284 0.316", "Te 1.107 3.397 -0.729", "F -1.167 -0.964 1.613", "O 0.650 -2.033 -1.535", "O -0.777 -3.246 0.395", "O 0.599 1.615 2.312", "H -0.395 -0.593 -1.617", "H -2.624 1.804 0.291", "H -1.400 2.759 0.279", "H 1.485 -0.951 -0.408", "H 2.140 0.426 -0.049", "H 1.581 2.128 -1.704", "H -1.640 -3.591 0.122", "H 1.316 1.112 2.734", "H 0.137 -2.622 -0.918", "H -0.975 -2.401 0.885", "H 1.010 -2.593 -2.238", "H 1.048 2.328 1.806", "H -0.612 0.946 -1.807"], "the products' complex": ["O -1.728 -1.842 -0.303", "Zn -0.234 -0.488 0.479", "O 0.175 0.101 -1.549", "O 1.101 1.012 1.265", "Te 0.104 3.901 -0.547", "F 1.184 -1.866 0.508", "O -0.897 -1.076 2.448", "O -1.719 1.060 0.574", "O 2.506 -1.287 -1.643", "H -2.473 -1.992 0.302", "H 1.053 -0.291 -1.790", "H 0.290 1.068 -1.588", "H 2.032 0.783 1.110", "H 0.960 1.867 0.785", "H 0.412 3.271 -2.064", "H -2.482 0.878 0.002", "H -1.249 -0.337 2.970", "H -0.191 -1.460 2.994", "H -1.338 1.909 0.234", "H 2.095 -1.633 -0.802", "H 2.529 -2.040 -2.252", "H -2.131 -1.538 -1.133"]}, "notes_on_the_results": {"doubts": ["For saddle 2: a further imaginary mode of 102i cm⁻¹ remained, though it was pushed along that mode and relaxed again."]}, "run_times": ["search by a learned potential (OrbMol-v2) plus a model of solvation, 6 runs (11 to 22 atoms): 105 to 1,413 s each on 16 vCPUs (AMD EPYC, Intel Xeon).", "convergence of saddles, with the descents to their ends, by B3LYP-D4 in C-PCM water, in PySCF, 5 runs (22 atoms): 370 to 870 s each on 8 vCPUs (Intel Xeon).", "relaxation of the lowest candidates by B3LYP-D4 in C-PCM water, in PySCF, 4 runs (22 atoms): 298 to 415 s each on 8 vCPUs (AMD EPYC).", "vibrations by B3LYP-D4 in C-PCM water, in PySCF, 7 runs (22 atoms): 426 to 835 s each on 16 vCPUs (AMD EPYC, Intel Xeon).", "def2-TZVPD single points in PySCF, in four functionals in SMD water, and in ωB97M-V also in C-PCM and a vacuum, 14 runs (2 to 22 atoms): 11 to 1,031 s each on 4 vCPUs (AMD EPYC, Intel Xeon).", "relaxation of the lowest candidates by B3LYP-D4 in C-PCM water, in PySCF, 9 runs (2 to 11 atoms): 12 to 272 s each on 4 vCPUs (AMD EPYC, Intel Xeon).", "vibrations by B3LYP-D4 in C-PCM water, in PySCF, 6 runs (2 to 11 atoms): 7 to 234 s each on 4 vCPUs (AMD EPYC, Intel Xeon).", "search by a learned potential (OrbMol-v2) plus a model of solvation, 3 runs (2 to 10 atoms): 11 to 288 s each on 4 vCPUs (AMD EPYC)."]}